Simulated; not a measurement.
{"molecule": "MnCp(CO)(PF3)", "what": "The cross section and rate for the ionisation of carbonyl(cyclopentadienyl)(trifluorophosphine)manganese by electrons, with its polarisability, in the gas", "formula": "C6H5F3MnOP", "ligands": {"Cp": "cyclopentadienyl", "CO": "carbonyl", "PF3": "trifluorophosphine"}, "about": "Each species is calculated as one molecule in vacuum, in its lowest form found. Molecules are chosen to fill series, and some have never been made.", "series": ["The ions of MCp(CO)(PF3), in the gas", "The ions of MnCp(CO)L (L neutral), in the gas"], "method": {"structure": "The lowest form found of the neutral, a triplet, from starts that the learned potential OrbMol-v2 proposed. It was relaxed in ωB97X-D3(BJ), in PySCF.", "cross_section": "The binary-encounter-Bethe (BEB) model of Kim and Rudd (Phys. Rev. A 50, 3954), a formula with no fitted constant, on the binding and kinetic energies of Hartree–Fock orbitals from PySCF 2.15.1. Those are in def2-TZVP. The level with the largest share (86%) of the orbital that ωB97X-D3(BJ)'s ion lacks is moved to ωB97M-V's vertical ionisation energy, as is any that lies above that, and the others keep Hartree–Fock's energies, which are often too deep. The rates depend strongly on those levels, so they're rougher than the peak. It's the total over all the ions that a collision gives, but leaves out excitation followed by autoionisation. Orbitals of like energies are listed together. Atoms beyond Ne have that basis uncontracted, and SBKJC core potentials, after Huo and Kim (Chem. Phys. Lett. 319, 576). Ionisation from those cores is left out.", "on_G₀W₀'s_levels": "The same sum, on ωB97X-D3(BJ)'s orbitals in that basis, with their binding energies from PySCF's G₀W₀ (density-fitted, by analytic continuation), and with no level moved. Each estimates a band of the photoelectron spectrum, without spin–orbit coupling, though beyond about 20 eV a real band often breaks up into satellites. Levels that DFT puts deeper than 40 eV only keep DFT's energies, and are marked so. A level's make-up is Löwdin's, in the free atoms' orbitals. Each spin has levels of its own, which only roughly stand for the ion's multiplets.", "dipole_and_polarisability": "ωB97M-V without its VV10 term, in PySCF, with all electrons in x2c-TZVPPall and diffuse functions. The polarisability is the electronic part alone, from the dipole in small static fields."}, "checks_against_measurements": ["On 1 measured peak cross section of a transition metal's compound, BEB on Hartree–Fock's levels is off by 0.30 Å² (2.0%), but that is too few to judge. BEB on G₀W₀'s levels is off by 9.7%.", "The rates, and the cross sections away from the peak, aren't checked.", "On 23 measured first photoelectron bands of transition metals' compounds (mostly closed shells), G₀W₀ is off by a mean of 0.25 eV (2.6%) and at most 0.7 eV, which passes the limit of 5% that was set beforehand. Their deeper levels aren't checked.", "On 16 measured polarisabilities (of hydrides, halides, three metallocenes and OsO4), ωB97M-V is off by a mean of 0.31 Å³ (3.6%), which passes the limit of 6% that was set beforehand, as do its trends. It had no case like this one, so this counts as unchecked."], "doubts": ["Some of these results are doubtful; see the notes after them."], "vertical_ionisation_energy_eV": {"ωB97M-V": 7.04, "PBE0-D3(BJ)": 7.04, "r²SCAN-D4": 7.28, "B2GP-PLYP-D3(BJ)": 7.3}, "Hartree–Fock_orbitals_[binding_eV,kinetic_eV,electrons]": [[7.2, 53.8, 1], [8.8, 40.4, 1], [8.8, 101.8, 1, "moved to the ionisation energy"], [9.9, 36.8, 2], [10.0, 40.4, 1], [13.1, 77.9, 1], [13.9, 145.3, 1], [14.1, 42.3, 1], [14.4, 87.5, 1], [14.6, 99.9, 1], [14.8, 36.6, 2], [14.9, 52.4, 2], [15.0, 71.1, 1], [15.3, 37.4, 1], [15.6, 71.8, 1], [15.7, 35.0, 2], [15.7, 46.5, 1], [16.2, 62.2, 1], [16.3, 50.9, 1], [16.5, 97.3, 1], [16.9, 78.6, 1], [17.6, 64.5, 1], [17.8, 52.4, 2], [18.1, 90.8, 2], [18.5, 88.1, 4], [19.7, 61.7, 1], [19.7, 80.9, 3], [19.8, 46.8, 1], [20.0, 36.9, 1], [20.7, 38.4, 4], [21.0, 66.2, 3], [21.5, 74.3, 4], [21.8, 65.3, 1], [25.1, 62.3, 2], [26.8, 41.7, 4], [32.6, 38.5, 2], [40.2, 77.4, 2], [44.5, 104.8, 4], [46.0, 92.7, 2], [62.7, 92.3, 2], [64.4, 92.0, 1], [71.0, 94.2, 1], [72.6, 94.4, 2], [101.8, 50.6, 1], [109.1, 51.2, 1], [306.6, 435.9, 12], [561.2, 794.4, 2], [716.7, 1013.4, 6]], "BEB_cross_section_Å²": {"8 eV": 0.14, "10 eV": 0.578, "12 eV": 1.4, "15 eV": 2.57, "20 eV": 5.55, "30 eV": 11.7, "50 eV": 17.8, "70 eV": 19.9, "100 eV": 20.4, "200 eV": 17.6, "500 eV": 11.1, "1000 eV": 6.93}, "its_peak": {"eV": 93, "Å²": 20.5}, "BEB_rate_coefficient_for_Maxwellian_electrons_m³_per_s": {"kT = 2 eV": {"value": 7.7e-16, "with_the_methods'_highest_and_lowest_ionisation_energies": [7.2e-16, 7.7e-16]}, "kT = 3 eV": {"value": 4.4e-15, "with_the_methods'_highest_and_lowest_ionisation_energies": [4.2e-15, 4.4e-15]}, "kT = 5 eV": {"value": 2.4e-14, "with_the_methods'_highest_and_lowest_ionisation_energies": [2.3e-14, 2.4e-14]}, "kT = 10 eV": {"value": 1.2e-13, "with_the_methods'_highest_and_lowest_ionisation_energies": [1.2e-13, 1.2e-13]}}, "on_G₀W₀'s_levels": {"G₀W₀_levels_[binding_eV,kinetic_eV,electrons,make-up]": [[7.0, 124.9, 1, "82% Mn 3d"], [7.5, 109.8, 1, "70% Mn 3d"], [7.6, 74.2, 1, "57% C 2p, 28% Mn 3d"], [8.1, 136.0, 1, "86% Mn 3d"], [8.4, 130.2, 1, "76% Mn 3d"], [9.1, 108.0, 1, "61% Mn 3d, 30% C 2p"], [9.2, 83.8, 1, "52% C 2p, 41% Mn 3d"], [9.5, 40.3, 2, "86% C 2p"], [10.0, 91.2, 1, "49% Mn 3d, 46% C 2p"], [12.3, 57.6, 2, "29% F 2p"], [13.5, 37.9, 6, "75% C 2p"], [14.1, 39.6, 3, "64% C 2p, 22% H 1s"], [14.2, 35.6, 1, "69% C 2p, 27% H 1s"], [15.3, 52.3, 2, "34% C 2p, 22% O 2p"], [15.5, 92.7, 2, "100% F 2p"], [15.6, 54.8, 4, "63% O 2p, 30% C 2p"], [15.8, 87.3, 4, "92% F 2p"], [17.0, 81.7, 4, "98% F 2p"], [18.0, 33.3, 2, "46% C 2p, 24% H 1s"], [18.1, 57.3, 2, "58% F 2p"], [18.5, 50.4, 1, "32% C 2p, 24% F 2p"], [18.7, 56.6, 6, "41% F 2p, 24% C 2p"], [18.8, 65.5, 2, "42% O 2p, 22% C 2s"], [18.9, 64.2, 1, "59% F 2p"], [22.1, 62.7, 2, "57% F 2p, 24% P 3s"], [22.9, 42.5, 4, "55% C 2s, 29% C 2p"], [27.3, 39.2, 2, "62% C 2s, 25% C 2p"], [34.5, 78.6, 2, "58% O 2s"], [37.9, 105.5, 4, "88% F 2s"], [39.4, 90.3, 2, "75% F 2s"], [55.6, 92.8, 1, "99% Mn 3p", "DFT's"], [56.8, 92.2, 2, "98% Mn 3p", "DFT's"], [58.9, 93.2, 3, "99% Mn 3p", "DFT's"], [89.1, 50.5, 1, "96% Mn 3s", "DFT's"], [91.4, 50.8, 1, "96% Mn 3s", "DFT's"], [280.6, 435.4, 12, "99% C 1s", "DFT's"], [525.1, 793.7, 2, "100% O 1s", "DFT's"], [674.7, 1012.8, 6, "100% F 1s", "DFT's"]], "BEB_cross_section_Å²": {"8 eV": 0.101, "10 eV": 0.702, "12 eV": 1.65, "15 eV": 3.41, "20 eV": 7.7, "30 eV": 15.1, "50 eV": 22.1, "70 eV": 24.3, "100 eV": 24.7, "200 eV": 21.0, "500 eV": 13.2, "1000 eV": 8.19}, "its_peak": {"eV": 89, "Å²": 24.8}, "BEB_rate_coefficient_for_Maxwellian_electrons_m³_per_s": {"kT = 2 eV": 9.2e-16, "kT = 3 eV": 5.6e-15, "kT = 5 eV": 3.1e-14, "kT = 10 eV": 1.6e-13}, "agreement": "Its first level, at 6.98 eV, is 1% below ωB97M-V's vertical ionisation energy. Its peak is 21% above that on Hartree–Fock's levels, and its rate at kT = 3 eV is 26% above theirs."}, "in_ωB97M-V": {"dipole_moment_D": 2.1, "mean_polarisability_Å³": 18.2}, "atoms_in_ωB97X-D3(BJ)_Å": "Mn 0.000 0.000 0.000; C -0.891 -0.786 1.770; C 0.347 -0.123 2.100; C 0.204 1.249 1.770; C -1.093 1.437 1.209; C -1.777 0.188 1.242; H -1.116 -1.838 1.947; H 1.213 -0.591 2.566; H 0.966 2.021 1.881; H -1.501 2.380 0.847; H -2.790 0.009 0.880; C -0.074 0.948 -1.590; O -0.144 1.575 -2.544; F 1.381 -2.818 0.527; P 1.070 -1.737 -0.571; F 0.483 -2.718 -1.649; F 2.524 -1.632 -1.159", "notes_on_the_results": {"doubts": ["The methods disagree on the spin of MnCp(CO)(PF3): the singlet is lower in B2GP-PLYP-D3(BJ), by up to 0.20 eV. The relaxed MnCp(CO)(PF3) is taken as the triplet in every method.", "In the reference determinant of B2GP-PLYP-D3(BJ), MnCp(CO)(PF3) is a mixture of spins (⟨S²⟩ is 2.24, against 2.00 for a pure triplet), which makes B2GP-PLYP-D3(BJ) less sure."]}, "run_times": ["ωB97X-D3(BJ) relaxations of a neutral species, with its vibrations, and its single points in four functionals and with spin–orbit coupling, and its ions at that structure, its Hartree–Fock orbitals and its dipole in small fields, in PySCF (17 atoms): 3,112 s on 16 vCPUs (Intel Xeon).", "ωB97X-D3(BJ) single points of a neutral and its cation, with the neutral's Hartree–Fock orbitals and G0W0 levels, in PySCF (17 atoms): 404 s on 16 vCPUs (AMD EPYC)."]}